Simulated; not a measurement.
{"formula": "Ba2Cu2S3", "space_group": "C2/m", "property": "phonon spectrum", "method": {"name": "harmonic phonons by finite displacements in r²SCAN+rVV10", "program": "Our DFT code for the forces and phonopy 4.13 for the interpolation, with our own scripts for the force constants and sums", "known_error": "In our tests of r²SCAN, 11 of 136 crystals with a measured structure had an imaginary mode, and in 7 crystals whose lowest mode was at 20i to 73i cm⁻¹, VASP's lay within 9 cm⁻¹ of it."}, "notes": ["The force constants are from frozen waves at 6 distinct wavevectors, on a superlattice that is at least 8 Å across.", "The LO–TO splitting is from Born charges and ε∞ found by perturbation theory in our DFT code with r²SCAN.", "The optical frequencies at Γ are without the shift of the longitudinal modes.", "The zone's boundary is listed only where a wave doubles the cell.", "The dispersion's lines are in the reciprocal axes of the conventional cell, and run from Γ up to the wave that doubles the primitive cell. A point with * is interpolated, which is least sure for the lowest branches, and can make a real mode imaginary. At ζ = 0 the longitudinal modes have their shift for that direction. On a superlattice under 10 Å across, a low mode with * can be off by half or more, as one was in our test of HfVGe.", "A negative frequency is an imaginary one.", "Wavevectors q are in the reciprocal axes of the conventional cell.", "The remaining notes are on the crystal's structure and ground state.", "r²SCAN+rVV10 puts Cu's and Ag's filled d levels too high, so such a compound's gap is typically 0.6 to 1.1 eV too narrow, and can close."], "caution": "Some of these results are doubtful; see the notes after them.", "values": {"has_imaginary_modes": true, "most_imaginary_frequency_cm-1": -16, "most_imaginary_at": "q = (1, 0, 1/2)", "highest_frequency_cm-1": 330, "optical_frequencies_at_gamma_cm-1": [46, 73, 79, 87, 93, 101, 105, 107, 152, 176, 188, 199, 210, 224, 234, 295, 300, 323], "highest_longitudinal_frequency_at_gamma_cm-1": 329, "frequencies_at_zone_boundary_cm-1": {"q = (1, 0, 1/2)": [-16, 51, 56, 57, 70, 77, 79, 90, 95, 117, 137, 151, 179, 179, 200, 213, 235, 251, 297, 298, 328], "q = (0, 0, 1/2)": [17, 33, 71, 72, 72, 81, 86, 97, 99, 99, 105, 150, 176, 199, 205, 218, 241, 244, 297, 299, 324], "q = (1, 0, 0)": [41, 49, 53, 55, 55, 65, 72, 94, 98, 105, 116, 150, 173, 192, 200, 208, 247, 249, 295, 300, 330], "q = (1/2, 1/2, 0)": [56, 59, 65, 79, 85, 86, 99, 107, 112, 130, 134, 143, 166, 168, 206, 216, 246, 253, 300, 317, 325], "q = (1/2, 1/2, 1/2)": [65, 70, 72, 74, 85, 88, 102, 103, 113, 129, 135, 144, 176, 179, 206, 212, 249, 256, 299, 316, 326]}, "dispersion_cm-1": {"(ζ, 0, 0)": {"ζ = 0": [0, 0, 0, 46, 73, 79, 87, 93, 101, 107, 117, 152, 184, 188, 199, 220, 234, 257, 295, 300, 329], "ζ = 1/4*": [12, 17, 23, 46, 69, 80, 88, 92, 99, 101, 121, 151, 183, 189, 199, 217, 237, 256, 295, 300, 329], "ζ = 1/2*": [24, 33, 42, 48, 64, 79, 82, 91, 97, 101, 123, 150, 179, 190, 200, 212, 241, 254, 295, 300, 329], "ζ = 3/4*": [34, 46, 46, 59, 59, 67, 75, 93, 98, 103, 120, 150, 175, 191, 200, 209, 244, 251, 295, 300, 330], "ζ = 1": [41, 49, 53, 55, 55, 65, 72, 94, 98, 105, 116, 150, 173, 192, 200, 208, 247, 249, 295, 300, 330]}, "(0, ζ, 0)": {"ζ = 0": [0, 0, 0, 46, 73, 84, 87, 93, 101, 105, 107, 152, 176, 188, 210, 218, 224, 234, 300, 320, 323], "ζ = 1/4*": [38, 51, 54, 79, 83, 95, 95, 101, 104, 109, 116, 143, 170, 178, 212, 216, 226, 246, 304, 320, 321], "ζ = 1/2*": [54, 60, 71, 71, 85, 90, 98, 107, 112, 132, 133, 142, 166, 168, 206, 215, 246, 253, 299, 318, 325], "ζ = 3/4*": [46, 49, 56, 58, 79, 91, 99, 107, 112, 116, 120, 146, 171, 178, 208, 208, 233, 245, 303, 309, 327], "ζ = 1": [41, 49, 53, 55, 55, 65, 72, 94, 98, 105, 116, 150, 173, 192, 200, 208, 247, 249, 295, 300, 330]}, "(0, 0, ζ)": {"ζ = 0": [0, 0, 0, 46, 73, 79, 87, 99, 101, 105, 107, 152, 188, 188, 199, 216, 234, 259, 295, 300, 323], "ζ = 1/8*": [6, 12, 28, 50, 73, 79, 87, 98, 101, 105, 107, 151, 184, 193, 199, 217, 234, 258, 295, 300, 323], "ζ = 1/4*": [12, 23, 51, 59, 72, 80, 87, 96, 100, 104, 106, 150, 180, 198, 199, 218, 235, 254, 296, 300, 324], "ζ = 3/8*": [16, 30, 66, 69, 71, 81, 86, 95, 99, 103, 105, 150, 177, 199, 203, 219, 237, 249, 297, 300, 324], "ζ = 1/2": [17, 33, 71, 72, 72, 81, 86, 97, 99, 99, 105, 150, 176, 199, 205, 218, 241, 244, 297, 299, 324]}}, "density_of_states": {"bin_width_cm-1": 20, "percent_of_modes": [0, 2, 7, 12, 14, 11, 6, 4, 6, 4, 9, 4, 6, 0, 2, 8, 5], "percent_imaginary": "<0.1"}, "mean_frequency_cm-1": null, "zero_point_energy_meV_per_atom": null, "vibrational_entropy_J_per_K_mol_atoms": null, "isochoric_heat_capacity_J_per_K_mol_atoms": null}, "structure": {"cell": {"a": 13.72, "b": 4.12, "c": 6.376, "beta": 99.47}, "sites": [["Ba", "4i", 0.3552, 0, 0.7706], ["Cu", "4i", 0.1124, 0, 0.7707], ["S", "2a", 0, 0, 0], ["S", "4i", 0.3255, 0, 0.2758]], "relaxed_in": "r²SCAN+rVV10", "starting_structure": "a calculated one from the Alexandria database"}, "ground_state": {"method": "r²SCAN+rVV10", "program": "our DFT code", "energy_above_hull_meV_per_atom": 83, "magnetic_order": "none"}, "notes_on_the_results": {"notes": ["There are imaginary modes at 1 of the 6 wavevectors that were calculated. The lowest calculated mode is 16i cm⁻¹ at q = (1, 0, 1/2). It has 49% of its kinetic energy on Ba, 30% on S and 22% on Cu. S moves furthest. So the crystal would probably distort at 0 K, unless zero-point motion prevents it. Heat can make such a structure stable, which harmonic phonons can't show.", "The sums over the modes don't count as values, since they need every mode to be real. With every imaginary mode taken as a real one of the same size, the sums over the zone give a mean frequency of 156 cm⁻¹, a zero-point energy of 29.0 meV per atom, and at 298 K an entropy of 37.0 and a heat capacity of 23.5 J/(K·mol of atoms). The lowest gap in the spectrum runs from 152 to 166 cm⁻¹."]}, "run_times": {"this_property": ["Our DFT code, r²SCAN+rVV10 single point, 65 runs: from 8 s (7 atoms, 384 k-points) to 36 s (14 atoms, 192 k-points) on 16 vCPUs (AMD EPYC), summing to 24 min.", "Our DFT code, r²SCAN DFPT permittivity and Born charges with their ground state (7 atoms, 128 k-points, 432-point k-mesh for the density and further k-points of its own for the field's response): 82 s on 4 vCPUs (AMD EPYC 9R45).", "phonopy, phonon spectrum and thermal properties from given force constants (7 atoms): 2 s on 4 vCPUs (AMD EPYC).", "phonopy, phonon density of states from given force constants (7 atoms): 2 s on 4 vCPUs (AMD EPYC).", "phonopy, phonon dispersion from given force constants (7 atoms): 1 s on 4 vCPUs (AMD EPYC).", "Together these used 6.6 vCPU-hours."]}}